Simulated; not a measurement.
{"formula": "Sr2RhZn3", "space_group": "Pmm2", "property": "relaxed structure and formation energy", "method": {"name": "r²SCAN", "program": "dft", "known_error": "On alloys and other crystals with few anions or none in our tests, it missed measured formation enthalpies by 0.05 eV per atom and volumes by 1.5% on average. Its competing phases and elements may have used any of our builds. Put on one zero, their energies agreed within 0.13 meV per atom in nine of ten, but about one magnetic run in fifty ended in another state."}, "notes": ["A learned potential took the relaxation's first steps, and DFT finished it. No distortion of lower symmetry was looked for, except any that an order of spins or orbitals brings, so the crystal may be unstable against one.", "The hull is built from a list of measured and predicted phases of these elements, in the same method. Most of those were relaxed by a learned potential and then loosely by DFT, which in a few left the potential's cell as it was.", "In our tests the cohesive energies of 22 transition metals missed by 0.4 eV per atom on average, and a compound carries its elements' errors in proportion.", "The states at the Fermi level are averaged over about 0.1 eV.", "A label such as Sr1 counts that element's sites, in the structure's order.", "The formation energy is relative to fcc Sr (ferromagnetic in r²SCAN, unlike the real metal; the moments lower that metal by about 8 meV per Sr atom), fcc Rh and hcp Zn.", "Our list of phases has no other structure of this formula, so none was compared."], "values": {"formation_energy_eV_per_atom": -0.312, "energy_above_hull_meV_per_atom": 38, "cohesive_energy_eV_per_atom": 2.55, "band_gap_eV": 0.0, "states_at_fermi_level_per_eV_per_atom": 0.44, "unenhanced_sommerfeld_coefficient_mJ_per_K2_per_mol_of_atoms": 1.03, "density_g_per_cm3": 5.44, "volume_Å3_per_atom": 24.15, "magnetic_order": "none", "dimensions_of_bonding": 3, "is_polar": true, "nearest_neighbours_Å": {"Rh–Zn": 2.47, "Zn–Zn": 2.55, "Sr–Rh": 3.25, "Sr–Zn": 3.25}, "neighbours": {"Sr1": "2 Rh at 3.25 Å and 10 Zn (4 at 3.29, 4 at 3.39 and 2 at 3.54 Å)", "Sr2": "8 Zn (2 at 3.25, 4 at 3.35 and 2 at 3.46 Å) and 4 Rh at 3.29 Å", "Rh": "3 Zn (1 at 2.47 and 2 at 2.48 Å) and 6 Sr (2 at 3.25 and 4 at 3.29 Å)", "Zn1": "1 Rh at 2.47 Å, 2 Zn at 2.55 Å and 6 Sr (4 at 3.35 and 2 at 3.54 Å)", "Zn2": "2 Rh at 2.48 Å, 1 Zn at 2.57 Å and 6 Sr (2 at 3.25 and 4 at 3.29 Å)", "Zn3": "3 Zn (2 at 2.55 and 1 at 2.57 Å) and 6 Sr (4 at 3.39 and 2 at 3.46 Å)"}, "lowest_mixture_of_other_formulas": [{"formula": "SrRhZn2", "space_group": "Pnma", "share_of_atoms": 0.444, "formation_energy_eV_per_atom": -0.416, "structure_is_from": "Alexandria"}, {"formula": "SrZn2", "space_group": "Imma", "share_of_atoms": 0.333, "formation_energy_eV_per_atom": -0.246, "structure_is_from": "the Materials Project"}, {"formula": "Sr2RhZn", "space_group": "R3m", "share_of_atoms": 0.222, "formation_energy_eV_per_atom": -0.373, "structure_is_from": "Alexandria"}], "energy_above_that_mixture_meV_per_atom": 38}, "structure": {"cell": {"a": 4.409, "b": 4.314, "c": 7.618}, "sites": [["Sr", "1a", 0, 0, 0], ["Sr", "1b", 0, 0.5, 0.4644], ["Rh", "1c", 0.5, 0, 0.3127], ["Zn", "1c", 0.5, 0, 0.6371], ["Zn", "1d", 0.5, 0.5, 0.1517], ["Zn", "1d", 0.5, 0.5, 0.8146]], "relaxed_in": "r²SCAN", "before_relaxation": {"source": "a calculated one from the Alexandria database", "space_group": "Pmm2", "cell": {"a": 4.335, "b": 4.442, "c": 7.687}, "sites": [["Sr", "1a", 0, 0, 0], ["Sr", "1b", 0, 0.5, 0.4636], ["Rh", "1c", 0.5, 0, 0.3088], ["Zn", "1c", 0.5, 0, 0.6365], ["Zn", "1d", 0.5, 0.5, 0.1513], ["Zn", "1d", 0.5, 0.5, 0.8101]]}}, "notes_on_the_results": {"notes": ["The relaxed crystal is itself among the listed phases, one from Alexandria.", "No lower state came from starting with parallel spins."]}, "run_times": {"relaxation_and_ground_state": ["The learned potential PET-MAD, first guess at the structure, which DFT may not use (6 atoms): 10 s on 4 vCPUs (AMD EPYC).", "r²SCAN single point, 5 runs (6 atoms): from 8 s (216 k-points, light settings) to 23 s (630 k-points) on 4 vCPUs (AMD EPYC), summing to 73 s.", "r²SCAN relaxation (6 atoms, 280 k-points, 5 steps): 27 s on 4 vCPUs (AMD EPYC).", "r²SCAN single point with band energies (6 atoms, 300 k-points, bands at 282 k-points): 11 s on 16 vCPUs (AMD EPYC).", "Together these used 10 vCPU-minutes."]}}